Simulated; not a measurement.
{"formula": "C18H22N8O2S2", "space_group": "P-1", "property": "spin–orbit splittings at the band edges", "method": {"name": "r²SCAN with spin–orbit coupling", "program": "dft", "known_error": "In our tests on 11 semiconductors with no atom heavier than tellurium, r²SCAN's split-off energies were typically 5% under the measured ones (in Carrier and Wei, arXiv:cond-mat/0403409), while its gaps are usually too narrow, and its spin splittings have had only one test against measurement (Sakano et al., arXiv:1205.3005)."}, "notes": ["The bands, and so the gap, were made self-consistent with spin–orbit coupling, with no atom moved.", "The crystal has an inversion, which with time reversal keeps every level twofold, so no band's spins are split.", "Coordinates of k are in the reciprocal axes of the conventional cell.", "The remaining notes are on the crystal's structure and ground state.", "In a crystal of molecules, the gap in r²SCAN+rVV10 was typically 35 to 45% narrower than by G₀W₀ in our tests."], "values": {"r²SCAN_gap_without_the_coupling_eV": 3.41, "r²SCAN_gap_with_the_coupling_eV": 3.41, "valence_top_at": "zone-boundary point k = (0.5, 0.5, 0)", "conduction_bottom_at": "zone-boundary point k = (0.5, 0, 0.5)", "valence_spin_splitting_meV": 0, "valence_spin_splitting_coefficient_α_eV_Å": 0, "conduction_spin_splitting_meV": 0, "conduction_spin_splitting_coefficient_α_eV_Å": 0}, "structure": {"cell": {"a": 7.274, "b": 7.967, "c": 9.518, "alpha": 72.52, "beta": 71.36, "gamma": 67.73}, "sites": [["C", "2i", 0.0971, 0.4623, 0.0288], ["C", "2i", 0.2137, 0.2531, 0.375], ["C", "2i", 0.2291, 0.1471, 0.6442], ["C", "2i", 0.2453, 0.989, 0.7653], ["C", "2i", 0.2478, 0.9527, 0.9189], ["C", "2i", 0.2579, 0.9274, 0.4966], ["C", "2i", 0.259, 0.82, 0.7404], ["C", "2i", 0.2799, 0.5025, 0.908], ["C", "2i", 0.2885, 0.663, 0.358], ["H", "2i", 0.0723, 0.52, 0.1266], ["H", "2i", 0.0752, 0.2721, 0.3423], ["H", "2i", 0.1353, 0.3117, 0.0675], ["H", "2i", 0.1648, 0.6338, 0.4517], ["H", "2i", 0.2409, 0.0453, 0.9845], ["H", "2i", 0.1995, 0.3771, 0.4079], ["H", "2i", 0.2891, 0.4693, 0.8022], ["H", "2i", 0.2776, 0.6416, 0.2535], ["H", "2i", 0.3456, 0.2242, 0.2801], ["H", "2i", 0.422, 0.4203, 0.9443], ["H", "2i", 0.4342, 0.5771, 0.3862], ["O", "2i", 0.2076, 0.3058, 0.648], ["N", "2i", 0.2393, 0.1021, 0.5066], ["N", "2i", 0.2683, 0.7833, 0.6088], ["N", "2i", 0.2605, 0.7777, 0.9835], ["N", "2i", 0.2659, 0.6971, 0.8737], ["S", "2i", 0.2661, 0.9038, 0.3176]], "relaxed_in": "r²SCAN+rVV10", "starting_structure": "a measured one from the Crystallography Open Database"}, "ground_state": {"method": "r²SCAN+rVV10", "program": "dft", "energy_above_hull_meV_per_atom": 200, "magnetic_order": "none"}, "notes_on_the_results": {"notes": ["Without the coupling, neither edge is a threefold level that lies clear of the other bands, so no split-off energy is given.", "The remaining notes are on the crystal's structure and ground state.", "Its volume ends 7% smaller than in the measured structure from which it began. The calculation leaves out thermal and zero-point expansion."]}, "run_times": {"this_property": ["r²SCAN single point, 2 runs (52 atoms): 5 s (24 k-points) and 26 s (90 k-points) on 16 vCPUs.", "r²SCAN single point with band energies, 3 runs (52 atoms, 24 k-points): from 12 s (bands at 15 k-points) to 43 s (bands at 92 k-points) on 16 vCPUs (Intel Xeon), summing to 68 s.", "r²SCAN+SOC single point with band energies (52 atoms, 24 k-points, with a search for the band edges over many further k-points): 47 s on 16 vCPUs (Intel Xeon).", "Together these used 39 vCPU-minutes."]}}